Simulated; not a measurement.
{"formula": "LaFeSi2", "space_group": "Cmcm", "property": "phonon-limited electrical resistivity", "method": {"name": "An attempt at harmonic phonons and their coupling to each spin's electrons by linear response in PBEsol, without spin–orbit coupling", "program": "dft", "known_error": "It leaves out magnons and disorder of the spins, and in our tests it gave 0.24 to 0.79 times the measured resistivities of seven magnets that are ordered at 300 K, and Fe's current a polarisation of 21%, against 77% measured in a film (arXiv:2412.20531)."}, "notes": ["It's in PBEsol since we don't run r²SCAN's linear response on magnets.", "The remaining notes are on the crystal's structure and ground state.", "r²SCAN puts the magnetic metals Cr, Fe and Co too low in energy beside many of their compounds, so one that has been made can seem unstable, most of all where that element is among its competing phases.", "r²SCAN can give a metal moments that are too large, or that the real one lacks, and can choose the wrong order."], "caution": "The crystal's structure or ground state is in some doubt; see the notes after the results.", "values": {"resistivity_300K_microohm_cm": null}, "structure": {"cell": {"a": 4.224, "b": 17.22, "c": 4.091}, "sites": [["La", "4c", 0, 0.1051, 0.25], ["Fe", "4c", 0, 0.7498, 0.25], ["Si", "4c", 0, 0.3158, 0.25], ["Si", "4c", 0, 0.4632, 0.25]], "relaxed_in": "r²SCAN", "starting_structure": "a calculated one from the Materials Project"}, "ground_state": {"method": "r²SCAN", "program": "dft", "energy_above_hull_meV_per_atom": 3, "magnetic_order": "antiferromagnetic"}, "notes_on_the_results": {"notes": ["No value is given. PBEsol loses its moments, so the response would be of another state than the ground state's. Either state may be the real one.", "The remaining notes are on the crystal's structure and ground state.", "In its magnetic order, a distortion strains the crystal by up to 0.8%, which is averaged out in the structure that is given."]}, "run_times": {"this_property": ["PBEsol single point (16 atoms, 36 k-points, spin-polarised): 13 s on 4 vCPUs (AMD EPYC).", "PBEsol single point (16 atoms, 360 k-points, spin-polarised): 51 s on 16 vCPUs (Intel Xeon).", "PBEsol relaxation, 3 runs (16 atoms): from 23 s (160 k-points, 4 steps) to 27 s (360 k-points, 3 steps) on 16 vCPUs, summing to 74 s.", "Together these used 34 vCPU-minutes."]}}